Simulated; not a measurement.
{"formula": "CaLaZn3", "space_group": "Cmcm", "property": "plasma frequency and Fermi velocity", "method": {"name": "r²SCAN", "program": "The DFT code and BoltzTraP2 26.3.1", "known_error": "In our tests on 28 metals, its plasma frequencies missed the measured ones by 13% in the median and were mostly too high, most of all in the magnets Fe and FeSn, at 1.7 and 2.6 times the measured."}, "notes": ["BoltzTraP2 interpolated the bands from 2951 irreducible k-points. The sums over the Fermi surface are at 300 K, without spin–orbit coupling. The plasma frequency is Drude's, unscreened. All electrons are taken to have one mean free path λ, which isn't calculated. Correlations that make electrons heavier are left out."], "values": {"plasma_frequency_eV": 3.02, "rms_fermi_velocity_1e5_m_per_s": 3.15, "resistivity_times_mean_free_path_1e-16_ohm_m2": 18.8, "lowest_plasma_frequency_eV": 2.12, "highest_plasma_frequency_eV": 3.88, "resistivity_times_mean_free_path_along_best_axis_1e-16_ohm_m2": 11.6, "resistivity_times_mean_free_path_along_worst_axis_1e-16_ohm_m2": 34.7}, "structure": {"cell": {"a": 3.879, "b": 27.327, "c": 4.562}, "sites": [["Ca", "4c", 0, 0.2062, 0.25], ["La", "4c", 0, 0.9275, 0.25], ["Zn", "4c", 0, 0.3317, 0.25], ["Zn", "4c", 0, 0.5236, 0.25], ["Zn", "4c", 0, 0.6188, 0.25]], "relaxed_in": "r²SCAN", "starting_structure": "a calculated one from the Alexandria database"}, "ground_state": {"method": "r²SCAN", "program": "dft", "energy_above_hull_meV_per_atom": 26, "magnetic_order": "none"}, "notes_on_the_results": {"notes": ["The plasma frequency is 3.88 eV along a, 2.80 along c and 2.12 along b, with a root mean square of 3.02. On their own k-mesh, these sums have 0.85 states per eV and atom at the Fermi level.", "The resistivity times λ is 11.6 × 10⁻¹⁶ Ω m² along a, 22.3 along c and 34.7 along b, with a harmonic mean of 18.8."]}, "run_times": {"this_property": ["r²SCAN single point with band energies, 10 runs (10 atoms, 200 k-points): from 12 s (bands at 85 k-points) to 49 s (bands at 1,476 k-points) on 16 vCPUs (AMD EPYC), summing to 4.7 min.", "BoltzTraP2, band interpolation and Boltzmann transport, 5 runs (10 atoms, 10 bands): from 5 s (179 irreducible k-points) to 50 s (2,951 irreducible k-points) on 4 vCPUs (Intel Xeon), summing to 79 s.", "Together these used 80 vCPU-minutes."]}}